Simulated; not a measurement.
{"formula": "Zr6InAl", "space_group": "Pm-3", "property": "Bader charges", "method": {"name": "r²SCAN, with Bader's analysis of the density", "program": "our DFT code", "known_error": "In our tests on over 100 crystals, our DFT code's and VASP's mean charges of an element differed by 0.01 e in the median, and by about 0.3 e at most, in perchlorates, where our DFT code's match a calculation with all the electrons."}, "notes": ["A Bader charge is not an oxidation state: in a salt it's usually smaller, and in an alloy it also counts how the atoms share the space.", "Our own script averages the atoms' charges, and gives any maximum of the density on a bond between two like atoms of a non-metal or metalloid to those atoms.", "Electrons between the atoms, as in an electride, count as an atom's unless the density has a maximum there."], "values": {"mean_charges_e": {"Zr": 0.51, "In": -1.62, "Al": -1.42}, "mean_basin_volumes_Å3": {"Zr": 20.1, "In": 28.8, "Al": 26.0}}, "structure": {"cell": {"a": 5.595}, "sites": [["Zr", "6f", 0.2526, 0, 0.5], ["In", "1a", 0, 0, 0], ["Al", "1b", 0.5, 0.5, 0.5]], "relaxed_in": "r²SCAN", "starting_structure": "a calculated one from the Alexandria database"}, "ground_state": {"method": "r²SCAN", "program": "our DFT code", "energy_above_hull_meV_per_atom": 37, "magnetic_order": "none"}, "notes_on_the_results": {"notes": ["The remaining notes are on the crystal's structure and ground state.", "The crystal lies 37 meV per atom above another structure of this formula, one from Alexandria in space group P4/mmm."]}, "run_times": {"this_property": ["Our DFT code, r²SCAN single point with Bader charges (8 atoms, 500 k-points): 13 s on 4 vCPUs (AMD EPYC)."]}}